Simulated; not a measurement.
{"formula": "Y3Pt2Si2", "space_group": "Cmcm", "property": "surface energy and work function", "of": {"face": "(0 1 0)", "termination": "2 Y (out of Y2Pt), with Pt (out of Y2Pt) at 0.84 Å and 2 Si at 2.27 Å beneath it as cut"}, "method": {"name": "r²SCAN on a slab", "program": "dft", "known_error": "In our r²SCAN tests, work functions were 0.2 eV too low on average and up to 0.7 (37 faces of 16 crystals), and five elements' mean surface energies within 21% of measurement; compounds' are untested."}, "notes": ["The surface stress is rough: in our test on one face of a metal, it went from 0.8 to 1.9 N/m with the mesh and the thickness.", "The cut isn't flat, but goes round some atoms.", "The slab is bare and stoichiometric. A learned potential (PET-OMat) chose its cut and starting positions, from which r²SCAN relaxed it. A reconstruction may have been missed, and no other thickness was tried.", "The values leave out spin–orbit coupling."], "values": {"surface_energy_J_per_m2": 1.48, "work_function_eV": 2.5, "tensile_surface_stress_averaged_over_directions_N_per_m": 0.9, "outer_atoms_move_out_from_slab_middle_A": {"Y": -0.28}}, "structure": {"cell": {"a": 4.003, "b": 10.499, "c": 13.633}, "sites": [["Y", "4c", 0, 0.0052, 0.25], ["Y", "8f", 0, 0.2865, 0.603], ["Pt", "4a", 0, 0, 0], ["Pt", "4c", 0, 0.2933, 0.25], ["Si", "8f", 0, 0.4293, 0.09]], "relaxed_in": "r²SCAN", "starting_structure": "a guess, made by putting other elements into another crystal's structure, and relaxing or resizing it with learned potentials", "slab": {"atoms": 28, "thickness_A": 10.5, "surface_cell": {"a": 4.0, "b": 13.63, "gamma": 90.0}}}, "ground_state": {"method": "r²SCAN", "program": "dft", "energy_above_hull_meV_per_atom": 7, "magnetic_order": "none"}, "notes_on_the_results": {"notes": ["The cut breaks 22.0 Y–Y (3.53 to 3.58 Å), 18.3 Y–Pt (3.02 to 3.32 Å) and 14.7 Y–Si (2.99 to 3.03 Å) bonds per nm², for the two new faces together."]}, "run_times": {"this_property": ["The learned potential PET-OMat, first guess at the structure, which DFT may not use (14 atoms): 9 s on 4 vCPUs (AMD EPYC).", "The learned potential PET-OMat, screening and relaxations of candidate slabs, 3 runs (at most 112 atoms): from 61 s (1 face) to 12 min (14 faces) on 16 vCPUs (AMD EPYC), summing to 15 min.", "r²SCAN relaxation in a fixed cell, 4 runs (cell with vacuum): from 40 s (14 atoms, 81 k-points, 6 steps) to 4.6 min (42 atoms, 27 k-points, 7 steps) on 16 vCPUs (Intel Xeon), summing to 11 min.", "r²SCAN single point, 8 runs: from 28 s (14 atoms, 196 k-points, cell with vacuum) to 4.2 min (42 atoms, 56 k-points, cell with vacuum) on 16 vCPUs, summing to 14 min.", "Together these used 11 vCPU-hours.", "These runs were for 4 cuts of its faces together."]}}